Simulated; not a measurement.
{"formula": "Pd2AuZn5", "space_group": "I4/mmm", "property": "optical response and colour of a metal", "method": {"name": "r²SCAN", "program": "dft", "known_error": "In our tests on 21 metals, its reflectance near 633 nm missed the measured one by 4 percentage points in the median, but by 19 to 28 in copper, TiN and AuAl₂, and in an earlier test by 38 in VN."}, "notes": ["The spectrum is that of independent particles, without local fields or spin–orbit coupling. The free electrons' damping isn't calculated, but taken as 0.1 eV. The transitions between bands are smeared by 0.1 eV, and their lifetimes, which would smooth peaks and dips, are left out.", "A reflectance is a flat surface's at normal incidence, and the colour is that of its mirror reflection in daylight. They and ε are means over polarisations. The film is free-standing and has that mean ε, and the sunlight is AM1.5G. The sphere is far smaller than the wavelength, and a value for a range is a mean over photon energy.", "The lowest plasmon is taken as the first energy at which ε₁ rises through zero with an ε₂ under 2, or under 5 if that zero is sharp."], "structure": {"cell": {"a": 4.085, "c": 13.89}, "sites": [["Pd", "4e", 0, 0, 0.2507], ["Au", "2a", 0, 0, 0], ["Zn", "2b", 0, 0, 0.5], ["Zn", "8g", 0, 0.5, 0.131]], "relaxed_in": "r²SCAN", "starting_structure": "a calculated one from the Alexandria database"}, "values": {"unscreened_plasma_energy_of_free_electrons_eV": 7.07, "least_unscreened_plasma_energy_over_polarisations_eV": 6.63, "polarisation_of_plasmon_and_onset": "none, as they are those of the mean ε", "lowest_plasmon_eV": null, "interband_onset_eV": null, "reflectance_percent": {"450 nm": 51, "550 nm": 70, "633 nm": 85, "650 nm": 86}, "permittivity_at_633_nm": {"ε1": -16, "ε2": 5.7}, "interband_ε2": {"0.5 eV": 186, "0.75 eV": 61, "1 eV": 32, "1.25 eV": 18, "1.5 eV": 11, "2 eV": 4.9, "3 eV": 8.9, "5 eV": 5.1}, "plasmonic_quality_−ε1/ε2_at_633_nm": 2.9, "colour_CIELAB": {"L*": 87, "a*": 7, "b*": 18, "C*": 19}, "sunlight_absorbed_by_an_opaque_piece_percent": 21, "daylight_through_a_10_nm_film_percent": 47, "width_of_hyperbolic_range_eV": 0.0, "absorption_of_a_small_sphere_in_water_um2_per_um3": {"400 to 700 nm": 25, "700 to 1350 nm": 1.5}, "mean_interband_ε2_from_800_to_2500_nm": 50}, "ground_state": {"method": "r²SCAN", "program": "dft", "energy_above_hull_meV_per_atom": 36, "magnetic_order": "none"}, "notes_on_the_results": {"notes": ["The free electrons' plasma energy is 7.07 eV (7.3 across c and 6.6 along c). The mean ε₁ first rises through zero at 11.13 eV, but with an ε₂ of 2.0 that is too damped to count as a plasmon. With such a loss a zero counts only if its width is under a fifth of its energy, and this one's width is more than that energy. The mean ε has no plasmon up to 24 eV.", "Up to 8 eV, the mean ε₂ of the transitions between bands has a local peak of 9.5 at 3.4 eV. It is already over 1 at 0.3 eV, the lowest energy that is looked at, so no onset is given.", "At 633 nm, depending on the polarisation, it reflects 82% across c and 91% along c, a contrast of 9 points.", "The absorption of a small sphere of it in water has no strong, clear peak between 0.5 and 5 eV, but rises to 101 μm² per μm³ by 5 eV. The sphere's plasmon needs ε₁ near −3.5 and a small ε₂."]}, "run_times": {"this_property": ["r²SCAN single point with independent-particle optics (8 atoms, 512 k-points, 107 bands, k·p interpolation between the k-points): 62 s on 4 vCPUs (AMD EPYC)."]}}